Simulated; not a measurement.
{"formula": "Nb2Pd9Te", "space_group": "P4/mmm", "property": "orbital make-up of the electronic states", "method": {"name": "r²SCAN, with Löwdin's projections of the states", "program": "our DFT code", "known_error": "In our tests on 61 crystals, our DFT code and VASP agreed within 0.05 eV on a centre and 1 point on a share nine times in ten, but another choice of orbitals often changes a share by 10 to 60% of itself, and typically moves a centre by 0.1 eV, or by 0.3 for an early metal's d and 0.7 for a metal's p."}, "notes": ["Our DFT code projects the states on free atoms' orbitals, made orthogonal by Löwdin's method, and our own script averages over energy, so counts and shares are approximate.", "A shell's centre is the mean energy of the middle 80% of its filled states, over all its element's atoms, and its marks are the means around their 10% and 90% points. Its count includes its share of the bonds, so a formally empty shell has one too.", "Energies are from the Fermi level, and states are counted down to −12 eV, or −17 for Nb 4d, Te 5s and Te 5p. A shell may have gaps between its marks, so its centre is a mean and needn't be a level. Weight in a distant band can pull a mark far out, and the centre too.", "Densities of states are of both spins, and are converged to about 5%, except beside narrow peaks and in dips. Those at the Fermi level are averaged over about 0.1 eV, so beside a steep edge they take in its tail.", "The rest of the states lies in shells that aren't named, such as most elements' outer s, or in no orbital, as between the atoms. Most metals' empty p shells aren't projected on, so their neighbours' counts and shares take in part of that weight.", "These states are calculated without spin–orbit coupling, which would split Te 5p."], "values": {"filled_shells": {"Nb 4d": {"electrons_per_atom": 3.9, "centre_eV": -3.66, "lower_mark_eV": -5.9, "upper_mark_eV": -0.8}, "Pd 4d": {"electrons_per_atom": 9.2, "centre_eV": -3.53, "lower_mark_eV": -5.5, "upper_mark_eV": -1.5}, "Te 5s": {"electrons_per_atom": 1.8, "centre_eV": -12.19, "lower_mark_eV": -13.1, "upper_mark_eV": -5.1}, "Te 5p": {"electrons_per_atom": 4.2, "centre_eV": -4.33, "lower_mark_eV": -6.6, "upper_mark_eV": -0.6}}, "states_at_the_fermi_level_per_eV_per_atom": 0.33, "mean_states_per_eV_per_atom_in_ranges_from_the_fermi_level": {"−1.5 to 0 eV": 0.64, "−0.3 to 0 eV": 0.32, "0 to 0.3 eV": 0.55, "0 to 1.5 eV": 0.89}, "shares_at_the_fermi_level_percent": {"Nb 4d": 40, "Pd 4d": 35, "Te 5p": 9, "Te 5s": 2, "the rest": 13}, "states_at_the_fermi_level_per_eV_per_atom_of_its_element": {"Nb 4d": 0.79, "Pd 4d": 0.15, "Te 5s": 0.084, "Te 5p": 0.36}}, "structure": {"cell": {"a": 3.957, "c": 12.232}, "sites": [["Nb", "2g", 0, 0, 0.3325], ["Pd", "1c", 0.5, 0.5, 0], ["Pd", "2e", 0, 0.5, 0.5], ["Pd", "2h", 0.5, 0.5, 0.3439], ["Pd", "4i", 0, 0.5, 0.1862], ["Te", "1a", 0, 0, 0]], "relaxed_in": "r²SCAN", "starting_structure": "a calculated one from the Alexandria database"}, "ground_state": {"method": "r²SCAN", "program": "our DFT code", "energy_above_hull_meV_per_atom": 50, "magnetic_order": "none"}, "notes_on_the_results": {"notes": ["Within 1.5 eV of the Fermi level the density of states, per eV and atom and averaged over about 0.1 eV, is highest (1.57) at +0.60 eV. It stays above half of that from +0.23 to +0.97 eV. Within 1.5 eV of the Fermi level it is lowest (0.30) at −0.30 eV."]}, "run_times": {"this_property": ["Our DFT code, r²SCAN single point with density of states (12 atoms, 243 k-points, 1,734-point k-mesh for the density of states): 22 s on 16 vCPUs (Intel Xeon)."]}}